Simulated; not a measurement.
{"formula": "Ba2YTaO6", "space_group": "Fm-3m", "property": "point defect", "of": {"defect": "Ba on Y's site"}, "method": {"name": "r²SCAN supercell at one k-point, searched from several starting structures in PBEsol, relaxed in VASP, given its energies by single points in our DFT code, corrected for its size, and set against HSE06's band edges", "program": "VASP 6.6.1 for the supercells' structures, with our DFT code for their energies, our DFT code for the band edges and the permittivity, and pydefect 0.10.1 for the correction", "known_error": "This sort of defect wasn't checked systematically, but donors' levels deeper than 0.1 eV were 0.4 eV from measured ones on average, and anion vacancies' 0.6 eV, and localised holes were up to 0.8 eV too deep; formation energies were 0.5 eV off for Schottky and Frenkel pairs, nearly all in halides, and a like calculation of neutral oxygen vacancies was 0.8 eV off. All those tests but the oxygen vacancies' had VASP's energies for the supercells, and not our DFT code's. The cells weren't relaxed again in our DFT code, which would usually change the energies only slightly. A capture's relaxation and emission peak are more sensitive to that."}, "notes": ["The remaining notes are on the crystal's structure and ground state.", "In a wide-gap oxide of Ti, V, Nb, Ta, Mo or W, the gap in r²SCAN is typically 0 to 15% below the measured edge of absorption, by our tests."], "caution": "Some of these results are doubtful; see the notes after them.", "structure": {"cell": {"a": 8.458}, "sites": [["Ba", "8c", 0.25, 0.25, 0.25], ["Y", "4a", 0, 0, 0], ["Ta", "4b", 0.5, 0.5, 0.5], ["O", "24e", 0.2643, 0, 0]], "relaxed_in": "r²SCAN", "starting_structure": "a calculated one from the Materials Project"}, "values": {"host_band_gap_eV": 4.96, "stable_charges": [3, 0, -1], "further_charges_may_be_stable": true, "transition_levels": [{"charges": "+3/0", "above_valence_band_eV": null, "below_conduction_band_eV": null}, {"charges": "0/-1", "above_valence_band_eV": 1.06, "below_conduction_band_eV": 3.9, "kind": "hole localised at the defect"}], "formation_energy_with_fermi_level_at_valence_band_top_eV": {"+3": null, "+1": null, "0": 1.92, "-1": 2.98}, "formation_energy_with_fermi_level_in_mid_gap_eV": 0.5, "growth_for_these_energies": {"favours_the_defect": "most", "chemical_potentials_from_elements_at_0_K_eV": {"Ba": -4.42, "Y": -8.87}, "in_equilibrium_with": ["O₂ gas at 1000 K and 1 bar", "solid Ba₄Ta₂O₉ from the Materials Project", "solid BaO from the Materials Project"]}, "opposite_growth": {"chemical_potentials_from_elements_at_0_K_eV": {"Ba": -1.89, "Y": -2.58}, "in_equilibrium_with": ["elemental Ta", "solid Y₂O₃ from the Materials Project", "solid Y₃TaO₇ from the Materials Project"], "adds_to_formation_energy_eV": 3.76}, "unpaired_electrons": {"+3": null, "0": 1, "-1": 0}, "capture_of_a_carrier": {"charge_before": 0, "captures": "electron", "zero_phonon_line_eV": 3.9, "relaxation_energy_eV": 1.55, "mean_phonon_energy_meV": 54, "huang_rhys_factor": null, "classical_barrier_to_nonradiative_capture_eV": 0.89, "emission_peak_if_radiative_eV": 2.35, "emission_width_at_300_K_eV": 0.77}}, "ground_state": {"method": "r²SCAN", "program": "our DFT code", "energy_above_hull_meV_per_atom": 0, "magnetic_order": "none"}, "notes_on_the_results": {"notes": ["The perfect crystal gains by a distortion that a defect or a carrier set off in another calculation, so it is probably unstable at 0 K, and these numbers are for the undistorted form.", "Charges from +3 to −1 were calculated, in a supercell of 60 atoms whose images lie 10.4 Å apart. There, at one mean-value k-point, away from Γ, VASP relaxed 19 defect structures with PBEsol, and then, with r²SCAN, the best at each charge that the defect held. A relaxation stops, often at its first step in the second functional, once it is predicted to gain under 4 meV more in the first or 8 meV in the second, and that gain is counted. One that runs out of steps may have up to 50 meV left. The size correction (after Kumagai and Oba) uses a static permittivity of 44.", "Aligned by the mean electrostatic potential, HSE06's valence-band top lies 0.72 eV below r²SCAN's, and its conduction-band bottom 0.28 eV above r²SCAN's, whose gap is 3.96 eV with the supercell's settings. These values leave out spin–orbit coupling, which narrows the ground state's gap by 0.07 eV. Unless it is said below, a deep level stays put while those edges move, so its depth changes by that edge's shift.", "The formation energies and levels are from single points in our DFT code with r²SCAN, at the same k-point, on the structures that VASP relaxed: the perfect cell's and the defect's at charges of +3, +2, +1, 0 and −1, and also as the trapped hole distorts it. The elements' energies are our DFT code's too, as the chemical potentials are. The structures, the spins, the orbitals that decide which states count and the relaxation that follows a capture are VASP's. So are r²SCAN's own gap and band edges above, and the energy by which the perfect crystal traps a carrier, which therefore compares only roughly with the energies here.", "The level (+3/0) is where those two charges cross, but the charge +2 may be stable between them, since its electron might trap itself in so polar a crystal, and no distortion that would trap it was calculated. At the level (0/−1) the hole is localised on a pair of O that were 2.75 Å apart. Its energy is taken from the orbital that it empties, in the distorted cell with that orbital filled, since r²SCAN would spread it out, and moves with the valence-band top from r²SCAN to HSE06.", "At a charge of −1, it has 6 O at 2.45 to 2.48 Å, where Y had 6 O at 2.24 Å. At a charge of +3, it has 6 O at 2.45 to 2.73 Å, where Y had 6 O at 2.24 Å, and lies 0.6 Å off the site, and 2 O atoms have moved 1.5 to 1.7 Å off their sites, and two O have formed a bond of 1.49 Å. At a charge of 0 the defect has the localised hole. It is shared by two O, which close from 2.75 to 2.22 Å and hold 49% and 35% of its orbital.", "At a charge of +1 it or the atoms near it can rearrange, but the best such structure that was found didn't come out stable: it has 6 O at 2.43 to 2.90 Å, where Y had 6 O at 2.24 Å, and lies 0.7 Å off the site, and one O atom has moved 2.1 Å off its site, and two O have formed a bond of 1.52 Å.", "At a charge of 0 the defect can capture an electron from the conduction-band bottom, which frees 3.90 eV. The atoms then move, and give 1.55 eV to phonons, so the emission peaks at 2.35 eV. Of that relaxation, 0.42 eV is the correction for the cell's size, mostly for the ions' polarisation beyond it. The motion and its forces are only those within the cell. By the forces that set off that motion, the phonons' mean energy is 54 meV, and so the Huang–Rhys factor is 29. That makes the band 0.68 eV wide at half its height in the cold, and 0.77 eV at 300 K. The two states' parabolas cross 0.89 eV up, which is the classical barrier to capture without light. Any error in HSE06's gap passes into these energies. Stiff modes rule the phonons' mean energy, and far softer ones may rule the atoms' motion, so that Huang–Rhys factor can't be trusted. In our tests in GaN, this method's emission peaks were 0.15 to 0.9 eV too low.", "Where this defect's charge is +3 or +1, an atom has left its site, or a carrier lies some way off, so the defect has no clear centre. The size correction's point charge is then put at whichever of several places, among the defect's parts, makes the correction largest. One point charge describes so extended a defect only roughly, so those energies and their levels are less sure.", "A state at a charge of +2 isn't counted, since this method can't put a further, loosely held hole on the same footing as the trapped first one.", "By this method a hole also traps itself in the perfect crystal, by 0.47 eV, so no more than the rest of its depth binds it to the defect.", "O₂ is taken as no richer than at 1000 K and 1 bar, and all else is at 0 K. With the Fermi level near enough to the valence-band top, or less than 1.98 eV below the conduction-band bottom, its energy is below zero, so it would form until it had pushed the Fermi level back.", "By this method, the last hole at a charge of +3 is bound hardly more deeply, if at all, than one that traps itself in the perfect crystal, which gains 0.47 eV with its self-interaction avoided. So it may belong or pass to the host, and that charge may not be stable. This Ba has no valence electron left to give once the defect's charge is −1, so at +3 the further holes are on the host's atoms. Only the nearest neighbours are listed, so longer bonds may be left out. In such a compound of Ta, HSE06's gap may be too wide as well as too narrow, and the levels' depths err with it. The edges' error also passes into the formation energies of charged states, and of those with a shallow or localised carrier.", "Another form of this crystal is 1 meV per atom lower, so this one may be unstable to a distortion that this supercell can't hold.", "With two or more holes, this defect may have a lower structure than the search found, since two O atoms can then bond, and not every pair was tried. So the values that this is likeliest to change aren't given, and the others are for the structures that were found.", "At one or more charges, the potentials at the distant atoms, on which the correction for the supercell's size is aligned, disagree among themselves. So that correction is unusually uncertain there, and the values that it's likeliest to spoil aren't given."]}, "run_times": {"this_property": ["Our DFT code, HSE06 single point (10 atoms, 4×4×4 k-mesh): 15 s on 16 vCPUs (AMD EPYC).", "Our DFT code, r²SCAN single point with band energies (10 atoms, 5×5×5 k-mesh, bands at 4 k-points): 6 s on 4 vCPUs (AMD EPYC).", "Our DFT code, r²SCAN DFPT Γ-point phonons, permittivity and Born charges with their ground state (10 atoms, 4×4×4 k-mesh, further k-points of its own for the field's response): 40 s on 4 vCPUs (Intel Xeon).", "pydefect, finite-size charge corrections, 29 runs: 2 to 4 s each on 4 vCPUs, summing to 68 s.", "Our DFT code, r²SCAN single point, 7 runs (60 atoms, 1 k-point): from 20 s (charged cell) to 78 s (spin-polarised) on 4 vCPUs (Intel Xeon), summing to 5.7 min.", "Our DFT code, r²SCAN single point with band energies (10 atoms, 5×5×5 k-mesh, bands at 16 k-points): 16 s on 4 vCPUs (Intel Xeon).", "Its runs, timed or not, include those on the perfect crystal, and any on an element, but not those behind its hull of competing phases."]}}